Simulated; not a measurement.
{"formula": "LiAcSiO4", "space_group": "Pnma", "property": "electric field gradients and quadrupole couplings", "method": {"name": "r²SCAN", "program": "dft", "known_error": "In our tests on 74 crystals, 83 quadrupole couplings of various elements lay typically 10% from the measured ones, and within 25% four times in five, though small ones can be far off."}, "notes": ["The gradients are for atoms at rest. Vzz is the tensor's principal value of largest size. A coupling is the size of eQVzz/h, for the isotope's tabulated quadrupole moment Q (Stone, IAEA, INDC(NDS)-0833, 2021). A site's number counts its element's sites in the structure's order.", "We haven't compared a gradient at Ac with measurement, so the known error doesn't cover it.", "The values leave out spin–orbit coupling.", "The remaining notes are on the crystal's structure and ground state.", "The gap in r²SCAN is typically 20 to 30% too narrow, by our tests."], "caution": "Some of these results are doubtful; see the notes after them.", "structure": {"cell": {"a": 10.488, "b": 7.342, "c": 4.764}, "sites": [["Li", "4a", 0, 0, 0], ["Ac", "4c", 0.2039, 0.25, 0.3447], ["Si", "4c", 0.4292, 0.25, 0.8345], ["O", "4c", 0.0725, 0.25, 0.8006], ["O", "4c", 0.4409, 0.25, 0.1734], ["O", "8d", 0.15, 0.573, 0.2183]], "relaxed_in": "r²SCAN", "starting_structure": "a guess, made by putting other elements into another crystal's structure, and relaxing or resizing it with learned potentials"}, "values": {"sites": {"Li": {"Vzz_1e21_V_per_m2": -0.22, "asymmetry": 0.59, "Vzz_axis": "towards a neighbouring O", "isotope": "7Li", "quadrupole_coupling_size_MHz": 0.208, "highest_NQR_line_MHz": 0.11}, "Ac": {"Vzz_1e21_V_per_m2": 25.3, "asymmetry": 0.2}, "Si": {"Vzz_1e21_V_per_m2": -1.12, "asymmetry": 0.96}, "O1": {"Vzz_1e21_V_per_m2": 3.55, "asymmetry": 0.42, "isotope": "17O", "quadrupole_coupling_size_MHz": 2.2, "highest_NQR_line_MHz": 0.638}, "O2": {"Vzz_1e21_V_per_m2": 2.98, "asymmetry": 0.25, "isotope": "17O", "quadrupole_coupling_size_MHz": 1.84, "highest_NQR_line_MHz": 0.546}, "O3": {"Vzz_1e21_V_per_m2": 3.77, "asymmetry": 0.1, "isotope": "17O", "quadrupole_coupling_size_MHz": 2.33, "highest_NQR_line_MHz": 0.698}}}, "ground_state": {"method": "r²SCAN", "program": "dft", "energy_above_hull_meV_per_atom": 27, "magnetic_order": "none"}, "notes_on_the_results": {"notes": ["Where the asymmetry is near 1, Vzz's sign and axis say little.", "The remaining notes are on the crystal's structure and ground state.", "The crystal lies 27 meV per atom above another structure of this formula, one from our own calculations in space group Cc."]}, "run_times": {"this_property": ["r²SCAN single point with electric field gradients (28 atoms, 108 k-points): 20 s on 16 vCPUs (Intel Xeon)."]}}